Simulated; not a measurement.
{"formula": "La2Ni5Pt5", "space_group": "Pmmm", "property": "relaxed structure and formation energy", "method": {"name": "r²SCAN", "program": "dft", "known_error": "On magnetic metals in our tests, it missed measured formation enthalpies by 0.08 eV per atom and volumes by 2% on average. Its competing phases and elements may have used any of our builds. Put on one zero, their energies agreed within 0.13 meV per atom in nine of ten, but about one magnetic run in fifty ended in another state."}, "notes": ["A learned potential took the relaxation's first steps, and DFT finished it. No distortion of lower symmetry was looked for, except any that an order of spins or orbitals brings, so the crystal may be unstable against one.", "The values with spin–orbit coupling rest on a further run, with no atom moved and the spins started along c. All the others leave it out.", "The hull is built from a list of measured and predicted phases of these elements, in the same method. Most of those were relaxed by a learned potential and then loosely by DFT, which in a few left the potential's cell as it was.", "In our tests the cohesive energies of 22 transition metals missed by 0.4 eV per atom on average, and a compound carries its elements' errors in proportion.", "The states at the Fermi level are averaged over about 0.1 eV.", "A label such as La1 counts that element's sites, in the structure's order.", "The formation energy is relative to double hcp La, ferromagnetic fcc Ni and fcc Pt.", "Our list of phases has no other structure of this formula, so none was compared.", "r²SCAN can give a metal moments that are too large, or that the real one lacks, and can choose the wrong order."], "caution": "Some of these results are doubtful; see the notes after them.", "structure": {"cell": {"a": 4.054, "b": 5.381, "c": 8.985}, "sites": [["La", "1a", 0, 0, 0], ["La", "1g", 0, 0.5, 0.5], ["Ni", "1d", 0.5, 0, 0.5], ["Ni", "2q", 0, 0, 0.3501], ["Ni", "2r", 0, 0.5, 0.168], ["Pt", "1f", 0.5, 0.5, 0], ["Pt", "4v", 0.5, 0.2481, 0.2593]], "relaxed_in": "r²SCAN", "before_relaxation": {"source": "a guess, made by putting other elements into another crystal's structure, and relaxing or resizing it with learned potentials", "space_group": "Pmmm", "cell": {"a": 4.046, "b": 5.384, "c": 9.003}, "sites": [["La", "1a", 0, 0, 0], ["La", "1g", 0, 0.5, 0.5], ["Ni", "1d", 0.5, 0, 0.5], ["Ni", "2q", 0, 0, 0.3493], ["Ni", "2r", 0, 0.5, 0.1683], ["Pt", "1f", 0.5, 0.5, 0], ["Pt", "4v", 0.5, 0.2483, 0.2594]]}}, "values": {"formation_energy_eV_per_atom": -0.655, "energy_above_hull_meV_per_atom": 2, "cohesive_energy_eV_per_atom": 5.62, "band_gap_eV": 0.0, "states_at_fermi_level_per_eV_per_atom": 0.69, "unenhanced_sommerfeld_coefficient_mJ_per_K2_per_mol_of_atoms": 1.63, "density_g_per_cm3": 13.1, "volume_Å3_per_atom": 16.34, "magnetic_order": "antiferromagnetic", "kind_of_order_is_decided_in_this_method": false, "net_moment_μB_per_formula_unit": 0.0, "formation_energy_with_spin_orbit_eV_per_atom": -0.648, "band_gap_with_spin_orbit_eV": 0.0, "states_at_fermi_level_with_spin_orbit_per_eV_per_atom": 0.7, "dimensions_of_bonding": 3, "is_polar": false, "nearest_neighbours_Å": {"Ni–Ni": 2.43, "Ni–Pt": 2.53, "La–Ni": 2.98}, "neighbours": {"La1": "6 Ni (4 at 3.09 and 2 at 3.15 Å) and 12 Pt (8 at 3.36 and 4 at 3.37 Å)", "La2": "10 Ni (2 at 2.98, 4 at 3.01 and 4 at 3.37 Å) and 8 Pt at 3.26 Å", "Ni1": "4 Ni at 2.43 Å, 4 Pt at 2.54 Å and 4 La at 3.37 Å [icosahedron]", "Ni2": "5 Ni (2 at 2.43, 1 at 2.69 and 2 at 3.15 Å), 4 Pt at 2.56 Å and 3 La (2 at 3.01 and 1 at 3.15 Å)", "Ni3": "6 Pt (2 at 2.53 and 4 at 2.57 Å), 3 La (1 at 2.98 and 2 at 3.09 Å) and 3 Ni (1 at 3.02 and 2 at 3.15 Å)", "Pt1": "4 Ni at 2.53 Å, 4 Pt at 2.70 Å and 4 La at 3.37 Å [icosahedron]", "Pt2": "5 Ni (1 at 2.54, 2 at 2.56 and 2 at 2.57 Å), 3 Pt (1 at 2.67, 1 at 2.70 and 1 at 2.71 Å) and 4 La (2 at 3.26 and 2 at 3.36 Å) [icosahedron]"}, "lowest_mixture_of_other_formulas": [{"formula": "LaNi3Pt2", "space_group": "Cmmm", "share_of_atoms": 0.5, "formation_energy_eV_per_atom": -0.605, "structure_is_by_analogy": true}, {"formula": "LaNi2Pt3", "space_group": "P6/mmm", "share_of_atoms": 0.5, "formation_energy_eV_per_atom": -0.709, "structure_is_from": "OQMD"}], "energy_above_that_mixture_meV_per_atom": 2}, "notes_on_the_results": {"notes": ["The relaxed crystal is itself among the listed phases, one built by analogy with a form of La₂Pd₅Pt₅.", "The magnetic order is undecided, since the lowest states are too close to rank with confidence."]}, "run_times": {"relaxation_and_ground_state": ["The learned potential PET-OMat, first guess at the structure, which DFT may not use (12 atoms): 15 s on 4 vCPUs (AMD EPYC).", "r²SCAN single point, 12 runs (12 atoms): from 13 s (48 k-points, spin-polarised) to 67 s (210 k-points, spin-polarised, light settings) on 4 vCPUs (AMD EPYC), summing to 9.6 min.", "r²SCAN single point, 20 runs (spin-polarised): from 11 s (12 atoms, 240 k-points, light settings) to 2.1 min (24 atoms, 135 k-points, light settings) on 16 vCPUs (AMD EPYC), summing to 14 min.", "r²SCAN relaxation, 3 runs (spin-polarised, 4 steps): from 20 s (12 atoms, 180 k-points) to 2.2 min (24 atoms, 216 k-points) on 16 vCPUs (AMD EPYC), summing to 3.2 min.", "r²SCAN single point, 14 runs (24 atoms, spin-polarised, light settings): from 77 s (120 k-points) to 10 min (128 k-points) on 16 vCPUs (AMD EPYC), summing to 65 min.", "r²SCAN single point with band energies (24 atoms, 216 k-points, bands at 140 k-points, spin-polarised): 1.7 min on 16 vCPUs (AMD EPYC).", "r²SCAN single point with density of states (24 atoms, 72 k-points, 576-point k-mesh for the density of states, spin-polarised): 68 s on 16 vCPUs (AMD EPYC).", "r²SCAN+SOC single point with density of states (24 atoms, 72 k-points, 576-point k-mesh for the density of states): 4.0 min on 16 vCPUs (AMD EPYC).", "Together these used 25 vCPU-hours."]}}